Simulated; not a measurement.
{"reaction": "[In(H₂O)₆]³⁺ + C₇H₄O₃²⁻ ⇌ [In(C₇H₅O₃)(OH)(H₂O)₄]⁺ + H₂O", "what": "Binding of C₇H₄O₃²⁻, to give In(III) with 1 × salicylate, at a net charge of +1", "ligand": {"name": "salicylate", "as_a_neutral_molecule": "C₇H₆O₃", "SMILES_without_its_movable_protons,_and_with_its_donors_numbered": "[O-:1]c1ccccc1C([O-:2])=[O:3]"}, "about": "An equilibrium in water at 25 °C and infinite dilution, of the sort that decides what wet etches, cleans and polishes dissolve and keep in solution. A complex here has one central atom, and is given in its lowest form found, with whatever number of bound waters that has. Ions and ligands are crossed to fill series, so many of these species would really precipitate, polymerise or react further, or form too slowly to be seen, and none of that is considered.", "series": ["Binding of C₇H₄O₃²⁻, to give M(III) with 1 × salicylate, at a net charge of +1", "Binding of L, with a charge of −2, to give In(III) with 1 × L, at a net charge of +1", "Binding of C₇H₄O₃²⁻, to give In(III) with n × salicylate, at a net charge of +3 − 2n"], "method": {"solvent": "There are two models of the water, both inside a continuum. The fuller one gives each solute 12 explicit outer waters, beyond any that are bound to its centre. The other has no outer waters. The continuum has no hydrogen bonds, and hydrates small or highly charged ions too weakly, so without outer waters a reaction that neutralises charge is often too favourable by many powers of ten.", "structures": "The learned potential OrbMol-v2, with a cheap continuum and corrections from DFT, searched the number of bound waters, the donors, the protons' places, the shape and the conformation. The lowest forms were then relaxed in B3LYP-D4 by PySCF, in C-PCM water with SMD's radii, with def2-SVP on H to F, def2-TZVP on heavier atoms (less the main groups' f functions), and diffuse functions on N, chalcogens and halogens. They were ranked by their free energy in ωB97M-V, the main method, less 8 kJ/mol for each bound water, which is our estimate of its gain from outer waters. The lowest was given outer waters, as were any close second and any likely form with one or two more bound waters, which may last only among outer ones. The lowest of those was then taken, by that method and the potential's vibrations, or by DFT's own where those were in doubt. It's used in every method. The model with no outer waters uses the form from which that cluster was begun, which needn't be its own lowest. Except under its clusters, a species is described below as it is with no outer waters.", "outer_waters": "The learned potential searched about 250 arrangements of the outer waters on that form, and B3LYP-D4 relaxed the whole of the likeliest cluster in which the solute keeps its protons and ligands. Its vibrations are from one-sided differences of DFT's forces, less the potential's estimate of their anharmonic error. A solute X has the chemical potential of X(H₂O)₁₂, less that of (H₂O)₁₂ at a twelfth of the liquid's concentration. One minimum so stands for the liquid's many arrangements. Bound waters may come off as it relaxes, which leaves more than 12 outer ones, and those further ones are subtracted at water's own chemical potential. The solute's conformation isn't searched again among the waters, so it may keep an inner hydrogen bond that they would really open. A free ligand, or an ion with only water's ligands, usually has the mean of two or three independent searches. Any CCSD(T) value with outer waters is ωB97M-V's, plus what CCSD(T) changes in the reaction without them, in which each proton is for this counted as H₃O⁺ less H₂O. There is none if a species has another form among the waters.", "free_energies": "All methods share the terms for nuclear motion: a rigid rotor with B3LYP-D4's unscaled harmonic vibrations, from differences of its forces, with Grimme's free-rotor entropy for modes under about 100 cm⁻¹. Small imaginary wavenumbers, which waters' nearly free turns often give, count as real. The terms include the spin's multiplicity and the symmetry number, which for a complex and its clusters is that of its donors on the nearest ideal polyhedron, halved if it's chiral and its ligand isn't. A linear complex has the whole molecule's, if that is larger. Other forms, conformers and orbital degeneracy aren't counted. Solutes are at 1 mol/L, and water is the pure liquid.", "energies": "Final energies are single points by PySCF, in the def2-TZVPD basis with density fitting, in SMD's continuum of water at 25 °C, with SMD18's radii for Br and I and at least 2 Å for each metal. Elements past Kr have def2's scalar-relativistic core potentials, and there is no other relativity, no spin–orbit coupling and no counterpoise correction. The second continuum is C-PCM, with 1.2 times the van der Waals radii (1.32 Å for H, and at least 2.4 Å for metals) and no surface tensions. The values in a vacuum are on the same structures. There most ions with two or more negative charges don't bind their last electrons, which only the basis holds in.", "water": "With outer waters, a water molecule's chemical potential is the step from (H₂O)₁₂ to (H₂O)₁₃, by the means of about 16 searches of each. Without them, it's that of one molecule in the continuum, at 55.34 mol/L.", "properties": "Charges, spins and Wiberg's bond orders are of ωB97M-V's orbitals in SMD, in intrinsic atomic orbitals that are built on the free atoms' Hartree–Fock orbitals. The frontier levels are that calculation's too, where the lowest empty one is often a diffuse state, and the dipole is about the centre of mass.", "tests": "Of 464 species that were searched again with twice the starts, 13 came out over 14 kJ/mol lower with outer waters, which is 2.5 powers of ten in a constant, and 13 as much higher. The largest fall was 25 kJ/mol. Of 925 searches of outer waters on ions that had several, 1 ended over 25 kJ/mol above their middle one, or the lower of two. Such a stray is left out, but wouldn't be noticed in a complex with a ligand, which nearly always has only one. In 189 reactions with no outer waters, ωB97M-V/def2-QZVPPD was 2.9 kJ/mol from the main method on average (4.2% of their free energies' mean size). In 189 reactions with no outer waters, ωB97M-V by Psi4 was 0.9 kJ/mol from the main method on average (1.3% of their free energies' mean size).", "runs": "The runs below include those on rival forms, whose warnings needn't apply to the forms that are used."}, "results": [{"model": "with 12 outer waters", "equation": "[In(H₂O)₆]³⁺ + C₇H₄O₃²⁻ ⇌ [In(C₇H₅O₃)(OH)(H₂O)₄]⁺ + H₂O", "known_error": "Against 553 binding constants that were measured, or follow from measured constants, ωB97M-V's values with 12 outer waters were 2.5 powers of ten off on average (50% of their mean size), with a mean error of +1.8. The other methods' average misses were: PBE0-D3(BJ) 3.3, r²SCAN-D4 2.9, CCSD(T) 2.5 (on 131). Between like-charged cases that differ only in the ion or the ligand, the 2741 changes were off by 67% of their measured mean size, and 92% of the 1754 of a power of ten or more had the right sign. Within one oxidation state, the 2708 changes were off by 67% of their measured mean size, and 92% of the 1736 of a power of ten or more had the right sign. The check of ωB97M-V, whose marks were 2 powers of ten, 50% and 85%, was missed. For the 172 with a ligand that we class, like this one, as binding by two donors, the mean error was +2.3, with a standard deviation of 1.8. For the 22 with this case's charges, the mean error was +1.6, with a standard deviation of 1.7. For the 17 with this ion, the mean error was +0.4, with a standard deviation of 2.4. For the 8 with this ligand, the mean error was +1.3, with a standard deviation of 1.3.", "scatter": "Independent searches of one solute's outer waters scatter by about 6 kJ/mol, which here is a standard deviation of about 1.4 in the value.", "log₁₀ K of binding": {"ωB97M-V": 14.9, "PBE0-D3(BJ)": 15.6, "r²SCAN-D4": 15.4}, "agreement": "The 3 methods agree in sign, and span 0.7, or 5% of ωB97M-V's value. They share the structures and the model of the water, whose errors aren't in that spread."}, {"model": "with no outer waters", "equation": "[In(H₂O)₆]³⁺ + C₇H₄O₃²⁻ ⇌ [In(C₇H₅O₃)(OH)(H₂O)₄]⁺ + H₂O", "known_error": "Against 553 binding constants that were measured, or follow from measured constants, ωB97M-V's values with no outer waters were 9.3 powers of ten off on average (185% of their mean size), with a mean error of +9.3. The other methods' average misses were: PBE0-D3(BJ) 10.0, r²SCAN-D4 10.1, LC-ωPBE-D3(BJ) 10.4, CCSD(T) 9.1 (on 188). Between like-charged cases that differ only in the ion or the ligand, the 2741 changes were off by 121% of their measured mean size, and 93% of the 1754 of a power of ten or more had the right sign. Within one oxidation state, the 2708 changes were off by 120% of their measured mean size, and 93% of the 1736 of a power of ten or more had the right sign. The check of ωB97M-V, whose marks were 2 powers of ten, 50% and 85%, was missed. For the 172 with a ligand that we class, like this one, as binding by two donors, the mean error was +9.8, with a standard deviation of 4.6. For the 22 with this case's charges, the mean error was +14.4, with a standard deviation of 6.3. For the 17 with this ion, the mean error was +11.2, with a standard deviation of 5.1. For the 8 with this ligand, the mean error was +15.1, with a standard deviation of 3.9.", "log₁₀ K of binding": {"ωB97M-V": 29.7, "PBE0-D3(BJ)": 30.9, "r²SCAN-D4": 31.2, "LC-ωPBE-D3(BJ)": 29.6}, "agreement": "The 4 methods agree in sign, and span 1.6, or 5% of ωB97M-V's value. They share the structures and the model of the water, whose errors aren't in that spread.", "in_another_continuum": {"ωB97M-V in C-PCM": 47.4}}], "free_energy's_parts_kJ_per_mol": {"ωB97M-V energy in a vacuum": -2632.4, "ωB97M-V SMD solvation": 2439.6, "B3LYP-D4 nuclear motion, with spin and symmetry": 23.2, "total with no outer waters": -169.7, "ωB97M-V change to the model with outer waters": 84.5, "total with 12 outer waters": -85.1}, "species": [{"species": "[In(H₂O)₆]³⁺", "spin": "singlet", "coordination_number": 6, "shape": "octahedral", "bonds_to_the_centre": [{"donor": "H₂O", "B3LYP-D4_lengths_Å": [2.191, 2.192, 2.193, 2.193, 2.197, 2.199], "ωB97M-V_bond_orders": [0.33, 0.33, 0.33, 0.33, 0.33, 0.33]}], "ωB97M-V_charges_e": {"In": 1.79, "H₂O, on average": 0.2}, "most_positive_proton": {"on": "O", "ωB97M-V_charge_e": 0.451, "B3LYP-D4_bond_length_Å": 0.974}, "ωB97M-V_levels_eV": {"highest filled": -13.05, "lowest empty": -0.287}, "ωB97M-V_dipole_D": 6.04, "ωB97M-V_SMD_solvation_energy_kJ_per_mol": -1974.4, "B3LYP-D4_zero_point_energy_kJ_per_mol": 389.9, "symmetry_number": 24, "searched": {"relaxations by the learned potential": 264, "constitutions ranked by DFT": 9, "forms that DFT began to relax": 6}, "other_forms": [{"form": "[In(H₂O)₇]³⁺", "spin": "singlet", "shape": "capped trigonal prismatic", "donors": {"H₂O": 7}, "free_energy_above_it_with_no_outer_waters_kJ_per_mol": {"ωB97M-V": 15.3, "PBE0-D3(BJ)": 21.7, "r²SCAN-D4": 11.4, "LC-ωPBE-D3(BJ)": 23.9}}, {"form": "[In(H₂O)₈]³⁺", "spin": "singlet", "shape": "square antiprismatic", "donors": {"H₂O": 8}, "free_energy_above_it_with_no_outer_waters_kJ_per_mol": {"ωB97M-V": 23.5, "PBE0-D3(BJ)": 35.5, "r²SCAN-D4": 18.6, "LC-ωPBE-D3(BJ)": 40.1}}], "forms_compared_with_outer_waters": {"about": "Each is from its own search, and as DFT left it. Their free energies are by ωB97M-V and the learned potential's vibrations, and are unsure by about 10 kJ/mol. ", "forms": [{"form": "[In(H₂O)₆]³⁺", "spin": "singlet", "shape": "octahedral", "donors": {"H₂O": 6}, "free_energy_kJ_per_mol": 0}, {"form": "[In(H₂O)₈]³⁺", "spin": "singlet", "shape": "dodecahedral", "donors": {"H₂O": 8}}]}, "its_clusters_with_outer_waters": [{"hydrogen_bonds_given_to_the_outer_waters": 12, "hydrogen_bonds_taken_from_them": 3, "ωB97M-V_charge_on_them_e": 0.91, "B3LYP-D4_bonds_to_the_centre_Å": {"H₂O": [2.196, 2.199, 2.2, 2.203, 2.204, 2.215]}, "ωB97M-V_chemical_potential_less_that_with_no_outer_waters_kJ_per_mol": -68.6}, {"hydrogen_bonds_given_to_the_outer_waters": 12, "hydrogen_bonds_taken_from_them": 2, "ωB97M-V_charge_on_them_e": 0.98, "B3LYP-D4_bonds_to_the_centre_Å": {"H₂O": [2.168, 2.185, 2.198, 2.198, 2.219, 2.233]}, "ωB97M-V_chemical_potential_less_that_with_no_outer_waters_kJ_per_mol": -74.7}]}, {"species": "C₇H₄O₃²⁻", "spin": "singlet", "ωB97M-V_most_negative_donor's_charge_e": -0.87, "ωB97M-V_levels_eV": {"highest filled": -7.191, "lowest empty": 1.165}, "ωB97M-V_dipole_D": 13.85, "ωB97M-V_SMD_solvation_energy_kJ_per_mol": -875.1, "B3LYP-D4_zero_point_energy_kJ_per_mol": 245.5, "symmetry_number": 1, "searched": {"relaxations by the learned potential": 176, "constitutions ranked by DFT": 1, "forms that DFT began to relax": 2}, "its_clusters_with_outer_waters": [{"hydrogen_bonds_given_to_the_outer_waters": 0, "hydrogen_bonds_taken_from_them": 7, "ωB97M-V_charge_on_them_e": -0.63, "ωB97M-V_chemical_potential_less_that_with_no_outer_waters_kJ_per_mol": -45.5}, {"hydrogen_bonds_given_to_the_outer_waters": 0, "hydrogen_bonds_taken_from_them": 7, "ωB97M-V_charge_on_them_e": -0.59, "ωB97M-V_chemical_potential_less_that_with_no_outer_waters_kJ_per_mol": -43.6}, {"hydrogen_bonds_given_to_the_outer_waters": 0, "hydrogen_bonds_taken_from_them": 8, "ωB97M-V_charge_on_them_e": -0.63, "ωB97M-V_chemical_potential_less_that_with_no_outer_waters_kJ_per_mol": -55.2}]}, {"species": "[In(C₇H₅O₃)(OH)(H₂O)₄]⁺", "spin": "singlet", "coordination_number": 6, "shape": "octahedral", "opposite_each_other": ["H₂O and H₂O", "H₂O and H₂O", "OH and carboxyl O of C₇H₅O₃"], "bonds_to_the_centre": [{"donor": "carboxyl O of C₇H₅O₃", "B3LYP-D4_lengths_Å": [2.145], "ωB97M-V_bond_orders": [0.39]}, {"donor": "OH", "B3LYP-D4_lengths_Å": [2.049], "ωB97M-V_bond_orders": [0.61]}, {"donor": "H₂O", "B3LYP-D4_lengths_Å": [2.231, 2.272, 2.273, 2.274], "ωB97M-V_bond_orders": [0.3, 0.27, 0.27, 0.27]}], "ωB97M-V_charges_e": {"In": 1.64, "C₇H₅O₃": -0.62, "H₂O, on average": 0.15, "OH": -0.61}, "the_ligands'_movable_protons_are_on": {"phenolic O": 1}, "most_positive_proton": {"on": "O", "ωB97M-V_charge_e": 0.439, "B3LYP-D4_bond_length_Å": 0.973}, "ωB97M-V_levels_eV": {"highest filled": -8.741, "lowest empty": 0.114}, "ωB97M-V_dipole_D": 14.34, "ωB97M-V_SMD_solvation_energy_kJ_per_mol": -379.2, "B3LYP-D4_zero_point_energy_kJ_per_mol": 575.8, "symmetry_number": 4, "searched": {"relaxations by the learned potential": 220, "constitutions ranked by DFT": 32, "forms that DFT began to relax": 9}, "other_forms": [{"form": "[In(C₇H₅O₃)(OH)(H₂O)₃]⁺", "spin": "singlet", "shape": "octahedral", "donors": {"carboxyl O of C₇H₅O₃": 2, "OH": 1, "H₂O": 3}, "the_ligands'_movable_protons_are_on": {"phenolic O": 1}, "free_energy_above_it_with_no_outer_waters_kJ_per_mol": {"ωB97M-V": -0.3, "PBE0-D3(BJ)": 2.9, "r²SCAN-D4": 3.4, "LC-ωPBE-D3(BJ)": 0.4}}, {"form": "[In(C₇H₄O₃)(H₂O)₄]⁺", "spin": "singlet", "shape": "octahedral", "donors": {"phenolic O of C₇H₄O₃": 1, "carboxyl O of C₇H₄O₃": 1, "H₂O": 4}, "free_energy_above_it_with_no_outer_waters_kJ_per_mol": {"ωB97M-V": 1.2, "PBE0-D3(BJ)": 6.5, "r²SCAN-D4": 9.1, "LC-ωPBE-D3(BJ)": -1.3}}], "B3LYP-D4_atoms_Å": "In 0.000 0.000 0.000; O -2.617 3.189 -4.173; C -1.798 4.036 -3.516; C -1.722 5.366 -3.961; C -0.888 6.272 -3.312; C -0.115 5.875 -2.210; C -0.186 4.560 -1.767; C -1.021 3.620 -2.404; C -1.081 2.218 -1.925; O -0.346 1.906 -0.922; O -1.839 1.396 -2.515; H -2.326 5.666 -4.819; H -0.839 7.304 -3.670; H 0.537 6.592 -1.705; H 0.408 4.233 -0.913; O -1.532 -0.906 -1.345; O 1.470 1.204 1.250; O 1.600 -0.242 -1.597; O -1.713 0.564 1.382; O 0.400 -1.776 0.939; H -2.537 2.306 -3.723; H -1.770 -0.129 -1.939; H -1.178 -1.606 -1.919; H 1.503 0.941 2.185; H 1.309 2.163 1.251; H 1.979 0.593 -1.920; H 2.356 -0.792 -1.331; H -1.658 0.174 2.271; H -1.823 1.521 1.517; H 1.211 -1.695 1.465", "forms_compared_with_outer_waters": {"about": "Each is from its own search, and as DFT left it. Their free energies are by ωB97M-V and the learned potential's vibrations, and are unsure by about 10 kJ/mol. ", "forms": [{"form": "[In(C₇H₅O₃)(OH)(H₂O)₄]⁺", "spin": "singlet", "shape": "octahedral", "donors": {"carboxyl O of C₇H₅O₃": 1, "H₂O": 4, "OH": 1}, "the_ligands'_movable_protons_are_on": {"phenolic O": 1}, "free_energy_kJ_per_mol": 0}, {"form": "[In(C₇H₅O₃)(OH)(H₂O)₅]⁺", "spin": "singlet", "shape": "pentagonal bipyramidal", "donors": {"carboxyl O of C₇H₅O₃": 1, "H₂O": 5, "OH": 1}, "the_ligands'_movable_protons_are_on": {"phenolic O": 1}, "free_energy_kJ_per_mol": 32}]}, "its_clusters_with_outer_waters": [{"hydrogen_bonds_given_to_the_outer_waters": 7, "hydrogen_bonds_taken_from_them": 4, "ωB97M-V_charge_on_them_e": 0.33, "B3LYP-D4_bonds_to_the_centre_Å": {"carboxyl O of C₇H₅O₃": [2.198], "OH": [2.092], "H₂O": [2.199, 2.205, 2.222, 2.241]}, "ωB97M-V_chemical_potential_less_that_with_no_outer_waters_kJ_per_mol": -44.2}], "the_first_cluster's_B3LYP-D4_atoms_Å": "In 0.000 0.000 0.000; O -1.413 3.864 -4.205; C -0.584 4.525 -3.369; C -0.324 5.881 -3.623; C 0.518 6.601 -2.780; C 1.116 5.986 -1.668; C 0.865 4.643 -1.416; C 0.021 3.889 -2.255; C -0.236 2.456 -1.977; O 0.399 1.918 -0.997; O -1.050 1.820 -2.703; H -0.796 6.353 -4.488; H 0.709 7.656 -2.989; H 1.771 6.557 -1.006; H 1.315 4.154 -0.554; O -1.222 -0.628 -1.746; O 1.178 0.661 1.736; O 1.849 -0.672 -1.074; O -1.789 1.045 0.755; O -0.326 -1.841 0.939; H -1.491 2.937 -3.852; H -1.225 0.193 -2.313; H -0.806 -1.389 -2.258; H 2.000 0.117 1.881; H 1.394 1.627 1.853; H 2.512 0.058 -1.097; H 2.291 -1.472 -0.685; H -2.308 0.561 1.457; H -1.578 1.962 1.091; H 0.115 -1.861 1.801; O 3.787 3.829 0.596; H 3.696 3.080 -0.039; H 4.608 3.656 1.080; O -0.199 -2.777 -2.877; H 0.055 -3.268 -2.049; H 0.634 -2.616 -3.345; O -1.894 -5.312 0.429; H -2.318 -4.455 0.679; H -2.463 -5.679 -0.265; O 3.147 1.767 -1.134; H 2.193 2.013 -1.138; H 3.463 1.966 -2.029; O 3.219 -1.029 2.119; H 4.111 -0.669 1.998; H 3.133 -1.732 1.436; O 1.605 3.274 2.094; H 1.799 3.485 3.020; H 2.410 3.551 1.578; O 2.870 -2.908 0.055; H 2.096 -3.501 -0.099; H 3.632 -3.339 -0.362; O 0.383 -3.920 -0.489; H 0.114 -3.123 0.062; H -0.292 -4.593 -0.248; O -3.269 -0.368 2.496; H -3.181 -1.279 2.122; H -2.896 -0.424 3.389; O -2.811 -2.753 1.133; H -3.236 -2.415 0.310; H -1.870 -2.418 1.066; O -1.088 3.523 1.467; H -1.518 3.890 2.253; H -0.126 3.512 1.679; O -3.792 -1.532 -1.154; H -4.071 -2.099 -1.887; H -2.914 -1.178 -1.425"}], "run_times": ["a search by a learned potential (OrbMol-v2, with a cheap continuum), with single points by B3LYP-D4 in C-PCM water in PySCF, 3 runs (3 to 25 atoms): 18 to 202 s each on 8 vCPUs (AMD EPYC).", "relaxation of the likeliest forms by B3LYP-D4 in C-PCM water, in PySCF, 3 runs (14 to 25 atoms): 64 to 591 s each on 8 vCPUs (AMD EPYC, Intel Xeon).", "a search by a learned potential (OrbMol-v2, with a cheap continuum), with single points and forces by B3LYP-D4 in C-PCM water in PySCF (25 atoms): 411 s on 8 vCPUs (AMD EPYC).", "relaxation of the likeliest forms by B3LYP-D4 in C-PCM water, in PySCF (3 atoms): 17 s on 4 vCPUs (AMD EPYC).", "vibrations by B3LYP-D4 in C-PCM water, in PySCF, 2 runs (3 to 14 atoms): 5 to 431 s each on 4 vCPUs (AMD EPYC, Intel Xeon).", "def2-TZVPD single points in PySCF, in four functionals in SMD water, and in ωB97M-V also in C-PCM and a vacuum, 6 runs (3 to 25 atoms): 11 to 590 s each on 4 vCPUs (AMD EPYC, Intel Xeon).", "vibrations by B3LYP-D4 in C-PCM water, in PySCF, 6 runs (19 to 30 atoms): 238 to 1,553 s each on 16 vCPUs (AMD EPYC, Intel Xeon).", "a search of outer waters by a learned potential (OrbMol-v2, with a cheap continuum), 9 runs (50 to 69 atoms): 556 to 1,170 s each on 32 vCPUs (AMD EPYC, Intel Xeon).", "relaxation with outer waters by B3LYP-D4 in C-PCM water, in PySCF, 7 runs (50 to 61 atoms): 696 to 1,228 s each on 16 vCPUs (AMD EPYC, Intel Xeon).", "def2-TZVPD single points in PySCF, in three functionals in SMD water, 5 runs (50 to 55 atoms): 992 to 1,727 s each on 16 vCPUs (AMD EPYC).", "def2-TZVPD single points in PySCF, in three functionals in SMD water, 3 runs (61 to 66 atoms): 846 to 3,143 s each on 32 vCPUs (AMD EPYC, Intel Xeon).", "vibrations with outer waters by B3LYP-D4 in C-PCM water, in PySCF, 14 runs (50 to 66 atoms): 1,263 to 3,562 s each on 32 vCPUs (AMD EPYC, Intel Xeon).", "a search by a learned potential (OrbMol-v2, with a cheap continuum), with single points and forces by B3LYP-D4 in C-PCM water in PySCF (33 atoms): 1,294 s on 16 vCPUs (AMD EPYC).", "relaxation of the likeliest forms by B3LYP-D4 in C-PCM water, in PySCF (33 atoms): 1,336 s on 16 vCPUs (AMD EPYC).", "def2-TZVPD single points in PySCF, in four functionals in SMD water, and in ωB97M-V also in C-PCM and a vacuum, 4 runs (27 to 33 atoms): 840 to 1,861 s each on 8 vCPUs (AMD EPYC, Intel Xeon).", "a search for forms with more bound waters by a learned potential (OrbMol-v2, with a cheap continuum), with single points by B3LYP-D4 in C-PCM water in PySCF (33 atoms): 190 s on 8 vCPUs (AMD EPYC).", "relaxation with outer waters by B3LYP-D4 in C-PCM water, in PySCF, 2 runs (66 to 69 atoms): 1,017 to 1,723 s each on 32 vCPUs (AMD EPYC, Intel Xeon).", "def2-TZVPD single points in PySCF, in three functionals in SMD water (69 atoms): 1,340 s on 60 vCPUs (AMD EPYC)."]}